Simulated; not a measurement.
{"formula": "RbNa2B6O10Cl", "space_group": "P2_12_12_1", "property": "band gap", "method": {"name": "HSE06, without phonons or spin–orbit coupling, but for the values that name the coupling", "program": "dft"}, "values": {"band_gap_eV": 6.82, "gap_type": "direct", "valence_top_at": "Γ", "conduction_bottom_at": "Γ", "least_direct_gap_eV": 6.82, "band_gap_with_spin_orbit_eV": 6.82}, "structure": {"cell": {"a": 8.381, "b": 9.59, "c": 12.731}, "sites": [["Rb", "4a", 0.0233, 0.2447, 0.2644], ["Na", "4a", 0.0435, 0.2825, 0.7592], ["Na", "4a", 0.2426, 0.4958, 0.036], ["B", "4a", 0.0377, 0.2357, 0.9884], ["B", "4a", 0.0438, 0.7602, 0.9779], ["B", "4a", 0.1141, 0.0009, 0.9213], ["B", "4a", 0.1999, 0.0051, 0.7269], ["B", "4a", 0.2131, 0.1367, 0.5591], ["B", "4a", 0.2115, 0.8666, 0.5601], ["O", "4a", 0.0093, 0.1236, 0.9239], ["O", "4a", 0.0091, 0.8774, 0.9202], ["O", "4a", 0.0574, 0.151, 0.5133], ["O", "4a", 0.0651, 0.8439, 0.504], ["O", "4a", 0.174, 0.2459, 0.0471], ["O", "4a", 0.1848, 0.882, 0.6737], ["O", "4a", 0.183, 0.7479, 0.0331], ["O", "4a", 0.2067, 0.1291, 0.6744], ["O", "4a", 0.2128, 0.9985, 0.0208], ["O", "4a", 0.2195, 0.0036, 0.8326], ["Cl", "4a", 0.2415, 0.5156, 0.312]], "relaxed_in": "r²SCAN", "starting_structure": "a measured one from the Crystallography Open Database"}, "ground_state": {"method": "r²SCAN", "program": "dft", "energy_above_hull_meV_per_atom": 1, "band_gap_eV": 5.79, "magnetic_order": "none"}, "notes_on_the_results": {"notes": ["Spin–orbit coupling doesn't change the gap in r²SCAN on this structure, and so is taken not to change HSE06's."], "on_the_method": {"known_error": "In our tests on 19 crystals other than halides to which it gave over 6 eV, HSE06 missed the measured gap, mostly an edge of absorption, by 0.65 eV on average, and was usually too narrow."}}, "run_times": {"this_property": ["HSE06 single point with band energies (80 atoms, 4 k-points, bands at 5 k-points): 57 s on 32 vCPUs (AMD EPYC).", "r²SCAN+SOC single point with band energies (80 atoms, 12 k-points, with a search for the band edges over many further k-points): 9.2 min on 16 vCPUs (AMD EPYC).", "Together these used 3.0 vCPU-hours.", "Of these, the runs added for a study of the band edges with spin–orbit coupling (methods run: r²SCAN+SOC) used 2.5 vCPU-hours.", "A calculation may also rest on runs that weren't added for it."]}}